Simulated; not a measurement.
{"formula": "SrAg2ZrCl8", "space_group": "P-1", "property": "relaxed structure and formation energy", "method": {"name": "r²SCAN+rVV10", "program": "dft"}, "notes": ["The hull is built from a list of measured and predicted phases of these elements, in the same method. Most of those were relaxed by a learned potential and then loosely by DFT, which in a few left the potential's cell as it was.", "In our tests the cohesive energies of 22 transition metals missed by 0.4 eV per atom on average, and a compound carries its elements' errors in proportion.", "A label such as Cl1 counts that element's sites, in the structure's order.", "Our list of phases has no other structure of this formula, so none was compared.", "r²SCAN+rVV10 puts Cu's and Ag's filled d levels too high, so such a compound's gap is typically 1 to 2 eV too narrow, and can close."], "caution": "Some of these results are doubtful; see the notes after them.", "values": {"formation_energy_eV_per_atom": -1.808, "energy_above_hull_meV_per_atom": 54, "cohesive_energy_eV_per_atom": 3.87, "band_gap_eV": 2.33, "gap_is_direct": false, "least_direct_gap_eV": 2.45, "density_g_per_cm3": 3.6, "volume_Å3_per_atom": 26.07, "magnetic_order": "none", "dimensions_of_bonding": 3, "is_polar": false, "nearest_neighbours_Å": {"Zr–Cl": 2.45, "Ag–Cl": 2.51, "Sr–Cl": 2.83}, "neighbours": {"Ag": "4 Cl at 2.51 to 2.76 Å [AgCl₄, with angles of 90 to 144°]", "Sr": "6 Cl (2 at 2.83, 2 at 2.93 and 2 at 2.99 Å) [SrCl₆ octahedron, angles 72 to 108°]", "Zr": "6 Cl (2 at 2.45, 2 at 2.47 and 2 at 2.52 Å) [ZrCl₆ octahedron]", "Cl1": "1 Zr at 2.52 Å, 1 Ag at 2.76 Å and 1 Sr at 2.99 Å", "Cl2": "1 Zr at 2.47 Å and 1 Sr at 2.93 Å", "Cl3": "1 Zr at 2.45 Å and 1 Ag at 2.52 Å (Zr–Cl–Ag 103°)", "Cl4": "2 Ag at 2.51 and 2.69 Å and 1 Sr at 2.83 Å"}, "shortest_distances_of_other_pairs_Å": {"Ag–Ag": 3.63, "Ag–Zr": 3.88}, "lowest_mixture_of_other_formulas": [{"formula": "Ag2ZrCl6", "space_group": "P2_1/c", "share_of_atoms": 0.75, "formation_energy_eV_per_atom": -1.506, "structure_is_from": "Alexandria"}, {"formula": "SrCl2", "space_group": "Pnma", "share_of_atoms": 0.25, "formation_energy_eV_per_atom": -2.932, "structure_is_by_analogy": true}], "energy_above_that_mixture_meV_per_atom": 54}, "structure": {"cell": {"a": 6.45, "b": 6.357, "c": 8.311, "alpha": 69.39, "beta": 87.93, "gamma": 78.91}, "sites": [["Ag", "2i", 0.4913, 0.2795, 0.2088], ["Sr", "1a", 0, 0, 0], ["Zr", "1b", 0, 0, 0.5], ["Cl", "2i", 0.063, 0.2823, 0.21], ["Cl", "2i", 0.1326, 0.224, 0.6495], ["Cl", "2i", 0.3567, 0.7806, 0.4997], ["Cl", "2i", 0.4159, 0.74, 0.0827]], "relaxed_in": "r²SCAN+rVV10", "before_relaxation": {"source": "a calculated one from the Alexandria database", "space_group": "P-1", "cell": {"a": 6.655, "b": 6.9, "c": 8.412, "alpha": 75.72, "beta": 89.05, "gamma": 80.16}, "sites": [["Ag", "2i", 0.4831, 0.3611, 0.2096], ["Sr", "1a", 0, 0, 0], ["Zr", "1b", 0, 0, 0.5], ["Cl", "2i", 0.1043, 0.2311, 0.2391], ["Cl", "2i", 0.1332, 0.1978, 0.6725], ["Cl", "2i", 0.3363, 0.7765, 0.5138], ["Cl", "2i", 0.3898, 0.7426, 0.0571]]}}, "notes_on_the_results": {"notes": ["DFT reaches this structure both by itself and after a learned potential has taken the relaxation's first steps. No distortion of lower symmetry was looked for, except any that an order of spins or orbitals brings, so the crystal may be unstable against one.", "The crystal's relaxation moved far from the starting structure.", "Through its 4 Cl, Ag shares an edge with 1 Ag, and corners with 3 Sr and 2 Zr. Through its 6 Cl, Sr shares edges with 2 Zr, and corners with 6 Ag. Through its 6 Cl, Zr shares edges with 2 Sr, and corners with 4 Ag.", "The formation energy is relative to fcc Ag, fcc Sr (ferromagnetic in r²SCAN+rVV10, unlike the real metal; the moments lower that metal by about 8 meV per Sr atom), ω-Zr (lower in r²SCAN+rVV10 than its usual form) and Cl₂ molecules.", "The SrCl₂ in the mixture lies 9 meV per atom below a measured form, which is in space group Fm-3m (COD 1541509).", "No moments survive from a start with parallel spins.", "The band gap is indirect, from a point near k = (0.3, 0.29, 0.52) to the zone-boundary point k = (0, 0.5, 0). The least direct gap lies at the zone-boundary point k = (0.5, 0, −0.5). Here k is in the reciprocal axes of the conventional cell."], "on_the_method": {"known_error": "On compounds with a large volume per atom in our tests, it missed measured formation enthalpies by 0.06 eV per atom and volumes by 1.7% on average. Its competing phases and elements may have used any of our builds. Put on one zero, their energies agreed within 0.13 meV per atom in nine of ten, but about one magnetic run in fifty ended in another state."}}, "run_times": {"relaxation_and_ground_state": ["The learned potential PET-MAD, first guess at the structure, which DFT may not use (12 atoms): 15 s on 4 vCPUs (AMD EPYC).", "r²SCAN+rVV10 single point, 3 runs (12 atoms): from 8 s (36 k-points, spin-polarised) to 13 s (144 k-points) on 16 vCPUs (Intel Xeon), summing to 30 s.", "r²SCAN+rVV10 relaxation, 4 runs (12 atoms): from 7 s (40 k-points, 2 steps) to 20 s (18 k-points, 7 steps) on 16 vCPUs, summing to 44 s.", "r²SCAN+rVV10 single point with band energies, 3 runs (12 atoms, 40 k-points): from 6 s (bands at 59 k-points) to 16 s (bands at 145 k-points) on 16 vCPUs, summing to 28 s.", "Together these used 28 vCPU-minutes."]}}